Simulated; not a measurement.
{"formula": "CrOF", "space_group": "P2_1/m", "property": "magnetic ground state among collinear orders", "method": {"name": "r²SCAN+U (U = 1 eV on Cr)", "program": "dft", "known_error": "On oxides and halides with a U in our tests, it told rightly whether a magnet has a net moment or is an antiferromagnet in 158 of 184, missed measured ordered moments by 0.3 μB on average, and gave an order to 10 of 11 that really have none. Its competing phases and elements may have used any of our builds. Put on one zero, their energies agreed within 0.13 meV per atom in nine of ten, but about one magnetic run in fifty ended in another state."}, "notes": ["The moments are spins alone, and a site's is that within a sphere whose radius is about 0.4 of its atom's shortest bond.", "A label such as Cr1 counts that element's sites, in the structure's order.", "In our tests on oxides, the gap in r²SCAN with a U missed measured ones by 0.5 eV on average, and was about as often too wide as too narrow."], "caution": "Some of these results are doubtful; see the notes after them.", "values": {"magnetic_order": "ferrimagnetic", "kind_of_order_is_decided_in_this_method": true, "net_moment_μB_per_formula_unit": 0.0, "site_moments_μB": {"Cr1": 2.31, "Cr2": -2.36, "Cr3": -2.38, "Cr4": 2.46, "F1": 0.03}, "list_of_orders": [{"order": "the ground state's order (spins opposed in none of the Cr4–Cr4 pairs at 2.94 Å, none of the Cr3–Cr3 pairs at 2.98 Å, all of the Cr1–Cr2 pairs at 3.40 Å, all of the Cr1–Cr3 pairs at 3.43 Å, none of the Cr2–Cr3 pairs at 3.75 Å and none of the Cr1–Cr4 pairs at 3.88 Å)", "energy_meV_per_magnetic_atom": -8.7}, {"order": "spins opposed in none of the Cr4–Cr4 pairs at 2.94 Å, none of the Cr3–Cr3 pairs at 2.98 Å, none of the Cr1–Cr2 pairs at 3.40 Å, all of the Cr1–Cr3 pairs at 3.43 Å, none of the Cr2–Cr3 pairs at 3.75 Å and none of the Cr1–Cr4 pairs at 3.88 Å", "energy_meV_per_magnetic_atom": -5.9}, {"order": "spins opposed in none of the Cr4–Cr4 pairs at 2.94 Å, all of the Cr3–Cr3 pairs at 2.98 Å, all of the Cr1–Cr2 pairs at 3.40 Å, all of the Cr1–Cr3 pairs at 3.43 Å, all of the Cr2–Cr3 pairs at 3.75 Å and none of the Cr1–Cr4 pairs at 3.88 Å", "energy_meV_per_magnetic_atom": -5.1}, {"order": "parallel spins", "energy_meV_per_magnetic_atom": 0}, {"order": "spins opposed in all of the Cr4–Cr4 pairs at 2.94 Å, all of the Cr3–Cr3 pairs at 2.98 Å, all of the Cr1–Cr2 pairs at 3.40 Å, all of the Cr1–Cr3 pairs at 3.43 Å, all of the Cr2–Cr3 pairs at 3.75 Å and all of the Cr1–Cr4 pairs at 3.88 Å", "energy_meV_per_magnetic_atom": 1.0}]}, "structure": {"cell": {"a": 7.623, "b": 2.993, "c": 12.726, "beta": 95.82}, "sites": [["Cr", "2e", 0.119, 0.25, 0.2408], ["Cr", "2e", 0.2277, 0.25, 0.6581], ["Cr", "2e", 0.6609, 0.25, 0.5423], ["Cr", "2e", 0.8364, 0.25, 0.9699], ["O", "2e", 0.0207, 0.25, 0.7285], ["O", "2e", 0.0285, 0.25, 0.0833], ["O", "2e", 0.2572, 0.25, 0.3719], ["O", "2e", 0.4117, 0.25, 0.5611], ["F", "2e", 0.2983, 0.25, 0.9826], ["F", "2e", 0.6743, 0.25, 0.2616], ["F", "2e", 0.7262, 0.25, 0.8186], ["F", "2e", 0.8666, 0.25, 0.4367]], "relaxed_in": "r²SCAN+U (U = 1 eV on Cr)", "starting_structure": "a calculated one from the Alexandria database"}, "ground_state": {"method": "r²SCAN+U", "program": "dft", "energy_above_hull_meV_per_atom": 93}, "notes_on_the_results": {"notes": ["By their coarse meshes of k-points, the list's energies can be several meV off.", "Another structure of this formula, one from the Materials Project in space group Pmmn, lies 58 meV per atom below the crystal.", "Spins are parallel out to 3.15 Å, and opposed in all of the Cr1–Cr2 pairs at 3.40 Å and in all of the Cr1–Cr3 pairs at 3.43 Å. The pairs that O bridges at over 140° are Cr–O–Cr at 3.75 Å (148°) and 3.88 Å (151°), all parallel.", "This is the lowest state found from 54 collinear starts. The list's distances and energies, per Cr, are from rougher runs with fewer k-points, on the structure relaxed from parallel spins. With the two compared states relaxed and with the full k-points, this state lies 9.6 meV per Cr below parallel spins. The list leaves out further states, from −5.0 up."]}}